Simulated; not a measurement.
{"formula": "CaPdBN", "space_group": "P4/nmm", "property": "vacancy", "of": {"defect": "Pd vacancy", "charge": 0}, "method": {"name": "r²SCAN supercell, relaxed in a fixed cell", "program": "dft", "known_error": "In 25 pure metals the vacancy's energy was 0.3 eV from the measured one on average and up to 1.1 eV off; no alloy or metallic compound was checked, and of magnetic compounds only two oxides, whose O vacancies were 0.3 and 0.9 eV too high."}, "notes": ["It is in a supercell of 64 atoms that repeats every 10.6 Å.", "In the compound the chemical potential of Pd is at most its element's, and wherever it is lower, the vacancy costs less by as much."], "caution": "The crystal's structure or ground state is in some doubt; see the notes after the results.", "structure": {"origin_choice": 2, "cell": {"a": 3.76, "c": 7.617}, "sites": [["Ca", "2c", 0.25, 0.25, 0.3414], ["Pd", "2a", 0.75, 0.25, 0], ["B", "2c", 0.25, 0.25, 0.8323], ["N", "2c", 0.25, 0.25, 0.6538]], "relaxed_in": "r²SCAN", "starting_structure": "a calculated one from the Materials Cloud three-dimensional crystals database, as copied in the data set Massive Atomic Diversity"}, "values": {"formation_energy_with_its_atom_put_in_its_element_eV": 1.67, "the_same_with_no_atom_moved_eV": 2.14, "element_as": "fcc Pd (space group Fm-3m, ferromagnetic in r²SCAN, unlike the real metal; the moments lower that metal by about 10 meV per Pd atom)", "change_of_net_moment_muB": 0.0}, "ground_state": {"method": "r²SCAN", "program": "dft", "energy_above_hull_meV_per_atom": 11, "magnetic_order": "none"}, "notes_on_the_results": {"notes": ["Relaxing moves the nearest atoms: 4 B by 0.10 Å outwards; 4 Pd by 0.14 Å inwards.", "A learned potential (PET-OMat) gave DFT its first guess, and found no other low minimum by pushing the atoms around this vacancy.", "The remaining notes are on the crystal's structure and ground state.", "The ground state's bands, in r²SCAN, touch or overlap only slightly, and that functional can close a real gap."]}, "run_times": {"this_property": ["The learned potential PET-OMat, relaxations of a supercell with a vacancy (63 atoms, 1 defect position): 77 s on 16 vCPUs (AMD EPYC).", "r²SCAN relaxation in a fixed cell, 2 runs (16 k-points, 4 steps): 19 s (63 atoms) and 19 s (64 atoms) on 16 vCPUs (AMD EPYC).", "r²SCAN single point, 3 runs (63 atoms): from 25 s (16 k-points, spin-polarised) to 76 s (200 k-points) on 16 vCPUs (AMD EPYC), summing to 2.1 min.", "r²SCAN single point, 3 runs: from 6 s (8 atoms, 128 k-points) to 53 s (63 atoms, 16 k-points) on 4 vCPUs (AMD EPYC), summing to 74 s.", "Together these used 69 vCPU-minutes.", "Its runs, timed or not, include those on the perfect crystal, but not any shared ones behind its element's energy."]}}